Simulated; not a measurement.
{"material": "amorphous Ge₁₉As₁₀Te₇₁", "family": "selector and phase-change alloys", "design": {"base": "Te", "second": "Ge", "second_percent": 19, "third": "As", "third_percent": 10, "fourth": null, "fourth_percent": 0}, "nominal_atomic_percent": {"As": 10.0, "Ge": 19.0, "Te": 71.0}, "method": "One cell of this glass, which learned potentials quenched from the melt and DFT then relaxed. One cell's values scatter about the glass's. The melts were cooled under a load, which was chosen to bring six trial glasses near their measured densities. So fast a quench leaves more disorder than a real glass has, and the composition may really crystallise or unmix. VASP then calculated the cells in r²SCAN+rVV10 at one k-point, without spin. A cell counts as relaxed if no force is over 0.15 eV/Å. A learned potential proposes how the ions follow a strain or a field, and directions in which it slides are pinned. That can leave one cell's modulus a fifth too high. The moduli are Voigt's averages, an upper bound. Neighbours are counted within 0.4 Å of the sum of their covalent radii but not across four-membered rings, and their means are over the atoms. The mean bond length averages each kind of bond's median. The formation energy is from the elements' crystals and molecules, whose runs had their own cutoff and k-meshes, with no correction. The electrons' responses are plain r²SCAN's. The spectrum is of independent electrons on a finer mesh, with the empty bands raised by HSE06's shift. Tauc's line is fitted where α is 100,000 to 400,000 per cm. The index is at 1550 nm, from that spectrum alone. The index leaves out the defects' absorption, below the Tauc gap or under 0.25 eV in r²SCAN. A nearly gapless cell's index can be a fifth from the others'.", "check_against_measurements": {"summary": "Against measurements on chalcogenide films and glasses, this method's mean error, and its root-mean-square error in a change, were: density 3% low and 4% (32 cases, and 1 with no value); Young's modulus 14% low and 20% (32 cases); index 7% high and 11% (18 cases); dielectric constant κ 4% high and 24% (8 cases, and 2 with no value); Tauc gap 22% low and 29% (27 cases). Over amorphous materials of all sorts, they were 1% high and 2% for 50 bond lengths, and 1% high and 13% for 53 coordination numbers. Between like materials the Tauc gap did no better than predicting no change. There were too few cases to judge dielectric constant κ. No formation energy or thermal conductivity was compared.", "properties": {"density": {"bar": "met", "least_change_taken_as_resolved": "10%"}, "Young's modulus": {"bar": "missed, with an error in a change of 20%, against a bar of 13% and 44% for predicting no change", "least_change_taken_as_resolved": "22%"}, "refractive index": {"bar": "missed, with an error in a change of 11%, against a bar of 3.5% and 22% for predicting no change", "least_change_taken_as_resolved": "13%"}, "mean bond length": {"bar": "missed, with an error in a change of 2.7% among films, against a bar of 2% and 22% for predicting no change", "least_change_taken_as_resolved": "4%"}, "mean coordination number": {"bar": "missed, with an error in a change of 13% (15% among films), against a bar of 10% and 69% for predicting no change", "least_change_taken_as_resolved": "17%"}}, "failed": {"Tauc gap, between like materials": "an error in a change of 29%, against a bar of 9% and 24% for predicting no change"}}, "atoms_in_the_cell": {"As": 10, "Ge": 19, "Te": 71}, "density_g_per_cm3": 5.378, "youngs_modulus_gpa": 21.975, "mean_coordination": 2.54, "mean_bond_length_angstrom": 2.671, "formation_energy_ev_per_atom": 0.068, "refractive_index": 4.067, "tauc_gap_ev": 0.803, "bulk_modulus_gpa": 16.267, "shear_modulus_gpa": 8.619, "hse06_gap_between_levels_at_gamma_ev": 0.304, "failures": ["It gave no response to a field. Its gap in r²SCAN is under 0.25 eV, which is too narrow for a finite field."], "structure_from_the_learned_potential": {"cubic_cell_side_angstrom": 15.086, "positions_angstrom": {"As": [[8.488, 8.981, 14.388], [3.74, 5.584, 3.123], [0.663, 12.031, 2.813], [4.971, 1.478, 7.892], [9.768, 7.09, 0.33], [1.859, 8.208, 1.18], [4.721, 12.317, 13.757], [0.588, 6.145, 0.606], [4.81, 9.011, 2.396], [8.264, 12.583, 13.688]], "Ge": [[3.837, 10.067, 10.541], [10.11, 2.713, 1.35], [11.821, 2.865, 4.527], [9.277, 5.559, 13.533], [0.007, 5.236, 12.306], [3.996, 1.994, 2.083], [14.254, 8.226, 9.146], [1.128, 11.317, 13.948], [10.833, 7.522, 7.682], [1.533, 4.703, 2.37], [9.105, 15.057, 10.791], [4.618, 3.836, 8.652], [7.22, 12.109, 11.427], [1.767, 2.29, 10.584], [5.428, 5.22, 1.344], [7.54, 14.767, 5.303], [8.05, 10.113, 1.503], [3.043, 7.171, 8.254], [12.1, 8.302, 12.387]], "Te": [[2.701, 1.584, 6.49], [13.136, 4.212, 13.745], [2.536, 13.265, 14.968], [9.564, 3.001, 13.922], [10.343, 3.763, 6.523], [1.277, 1.22, 12.914], [14.85, 11.951, 7.926], [6.527, 9.608, 11.247], [6.443, 9.829, 7.87], [13.676, 1.525, 12.94], [4.501, 3.376, 4.227], [1.251, 14.122, 4.473], [14.311, 2.571, 5.246], [12.822, 14.632, 9.745], [4.645, 14.687, 2.926], [6.995, 2.106, 6.374], [10.024, 14.398, 13.125], [4.002, 3.503, 11.171], [6.861, 1.333, 10.848], [9.928, 11.497, 2.634], [7.221, 8.448, 3.366], [14.776, 7.847, 11.764], [13.519, 8.728, 3.782], [5.273, 7.537, 6.803], [2.679, 4.825, 7.22], [14.919, 9.843, 0.586], [11.276, 10.013, 7.059], [12.657, 12.196, 15.069], [5.75, 13.495, 6.859], [2.191, 12.69, 6.608], [9.345, 7.51, 9.853], [13.741, 11.41, 4.406], [10.511, 9.074, 3.928], [10.96, 0.394, 4.048], [9.686, 0.35, 7.046], [4.919, 13.404, 11.229], [11.384, 0.469, 1.298], [3.525, 7.332, 10.732], [1.356, 8.197, 3.781], [12.551, 10.223, 9.573], [14.541, 13.84, 1.317], [7.091, 14.509, 1.604], [5.742, 11.351, 1.511], [6.059, 14.758, 14.116], [1.423, 2.171, 1.776], [8.194, 3.731, 10.395], [1.806, 0.331, 8.832], [8.017, 2.564, 2.918], [6.297, 11.257, 5.303], [6.827, 5.655, 12.6], [0.031, 5.118, 4.526], [12.172, 14.043, 7.066], [7.692, 5.264, 2.756], [11.044, 5.906, 11.459], [9.69, 6.356, 5.656], [12.311, 7.381, 14.957], [5.588, 7.169, 14.736], [13.039, 6.197, 8.054], [3.162, 9.886, 13.192], [11.767, 4.416, 2.44], [14.217, 12.202, 12.511], [15.082, 4.103, 9.997], [1.182, 12.229, 10.298], [8.859, 12.793, 9.523], [3.631, 10.134, 4.528], [6.683, 5.409, 8.473], [11.045, 1.592, 10.135], [1.213, 8.904, 7.582], [2.168, 5.379, 13.752], [10.186, 10.673, 13.344], [5.26, 2.977, 0.025]]}}, "structure_relaxed_by_dft": {"cubic_cell_side_angstrom": 15.117, "positions_angstrom": {"As": [[8.502, 8.988, 14.402], [3.79, 5.686, 3.098], [0.567, 12.034, 2.806], [4.91, 1.394, 7.826], [9.772, 7.104, 0.37], [1.873, 8.298, 1.152], [4.796, 12.396, 13.83], [0.648, 6.201, 0.569], [4.788, 8.936, 2.327], [8.318, 12.614, 13.725]], "Ge": [[3.924, 10.084, 10.616], [10.212, 2.79, 1.4], [11.886, 3.022, 4.584], [9.328, 5.559, 13.582], [0.053, 5.247, 12.328], [4.032, 2.069, 2.125], [14.303, 8.242, 9.238], [1.188, 11.375, 13.918], [10.838, 7.554, 7.806], [1.558, 4.801, 2.405], [9.135, 15.114, 10.85], [4.602, 3.758, 8.624], [7.258, 12.138, 11.464], [1.736, 2.261, 10.61], [5.518, 5.248, 1.341], [7.556, 14.644, 5.246], [8.014, 10.133, 1.492], [3.024, 7.123, 8.294], [12.145, 8.307, 12.473]], "Te": [[2.676, 1.587, 6.395], [13.253, 4.315, 13.886], [2.573, 13.334, 14.963], [9.65, 3.0, 13.99], [10.314, 3.85, 6.556], [1.2, 1.128, 12.916], [14.899, 12.051, 7.932], [6.548, 9.64, 11.345], [6.548, 9.539, 7.574], [13.65, 1.631, 12.962], [4.519, 3.492, 4.258], [1.113, 14.124, 4.44], [14.355, 2.73, 5.346], [12.859, 14.824, 9.77], [4.612, 14.788, 2.973], [6.994, 1.95, 6.298], [10.079, 14.434, 13.179], [3.989, 3.471, 11.172], [6.86, 1.345, 10.856], [9.9, 11.541, 2.653], [7.206, 8.408, 3.328], [14.862, 7.87, 11.857], [13.318, 8.79, 3.717], [5.121, 7.341, 6.652], [2.598, 4.765, 7.259], [14.923, 9.888, 0.484], [11.268, 10.06, 7.2], [12.721, 12.219, 14.969], [5.666, 13.399, 6.721], [2.168, 12.726, 6.558], [9.342, 7.417, 9.968], [13.696, 11.444, 4.421], [10.422, 9.207, 4.044], [11.136, 0.509, 4.09], [9.661, 0.267, 6.98], [4.933, 13.398, 11.279], [11.744, 0.712, 1.384], [3.645, 7.34, 10.743], [1.21, 8.236, 3.691], [12.578, 10.205, 9.688], [14.64, 13.854, 1.179], [7.033, 14.429, 1.653], [5.682, 11.371, 1.62], [6.099, 14.811, 14.192], [1.449, 2.279, 1.798], [8.2, 3.745, 10.387], [1.751, 0.365, 8.77], [8.121, 2.507, 2.966], [6.255, 11.134, 5.217], [6.889, 5.631, 12.626], [0.06, 5.259, 4.557], [12.037, 13.832, 7.28], [7.732, 5.239, 2.844], [11.148, 5.869, 11.554], [9.635, 6.421, 5.787], [12.317, 7.453, 15.075], [5.715, 7.199, 14.75], [13.066, 6.229, 8.128], [3.223, 9.903, 13.25], [11.771, 4.607, 2.5], [14.302, 12.197, 12.4], [15.068, 4.078, 10.035], [1.296, 12.265, 10.233], [8.892, 12.843, 9.571], [3.541, 9.982, 4.494], [6.654, 5.354, 8.416], [10.985, 1.679, 10.067], [1.234, 8.941, 7.679], [2.22, 5.315, 13.777], [10.221, 10.661, 13.307], [5.374, 2.965, 0.076]]}}, "run_times": ["melt and quench on a learned NEP in LAMMPS, and an anneal on PET-MAD-S 1.6, 6 runs (100 atoms): 865 to 895 s each on 4 vCPUs (AMD EPYC).", "r²SCAN+rVV10 relaxation in VASP, 6 runs (100 atoms): 563 to 1,686 s each on 16 vCPUs (AMD EPYC, Intel Xeon).", "r²SCAN response to a field in VASP, 2 runs (100 atoms): 2,148 to 2,879 s each on 16 vCPUs (AMD EPYC, Intel Xeon).", "r²SCAN+rVV10 force constants in VASP, 2 runs (100 atoms): 689 to 979 s each on 16 vCPUs (AMD EPYC, Intel Xeon).", "r²SCAN+rVV10 elastic constants in VASP, 6 runs (100 atoms): 742 to 2,289 s each on 16 vCPUs (AMD EPYC, Intel Xeon).", "HSE06 levels in VASP, 4 runs (100 atoms): 165 to 339 s each on 16 vCPUs (AMD EPYC, Intel Xeon).", "r²SCAN optical spectrum in VASP, 4 runs (100 atoms): 483 to 895 s each on 16 vCPUs (AMD EPYC).", "r²SCAN response to a field in VASP, with no result, 2 runs: 88 to 146 s each on 16 vCPUs (AMD EPYC)."]}